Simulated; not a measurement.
{"formula": "SrAg3Zn", "space_group": "P6_3/mmc", "property": "optical response and colour of a metal", "method": {"name": "r²SCAN", "program": "dft", "known_error": "In our tests on 21 metals, its reflectance near 633 nm missed the measured one by 4 percentage points in the median, but by 19 to 28 in copper, TiN and AuAl₂, and in an earlier test by 38 in VN."}, "notes": ["The spectrum is that of independent particles, without local fields or spin–orbit coupling. The free electrons' damping isn't calculated, but taken as 0.1 eV. The transitions between bands are smeared by 0.1 eV, and their lifetimes, which would smooth peaks and dips, are left out.", "A reflectance is a flat surface's at normal incidence, and the colour is that of its mirror reflection in daylight. They and ε are means over polarisations. The film is free-standing and has that mean ε, and the sunlight is AM1.5G. The sphere is far smaller than the wavelength, and a value for a range is a mean over photon energy.", "r²SCAN puts the filled d bands of Ag too high, so any transitions from them begin too low, in a true metal by some tenths of an eV.", "The lowest plasmon is taken as the first energy at which ε₁ rises through zero with an ε₂ under 2, or under 5 if that zero is sharp. The strongest peak of energy loss can lie far higher."], "values": {"unscreened_plasma_energy_of_free_electrons_eV": 4.94, "least_unscreened_plasma_energy_over_polarisations_eV": 4.85, "polarisation_of_plasmon_and_onset": "none, as they are those of the mean ε", "lowest_plasmon_eV": 7.68, "interband_onset_eV": null, "reflectance_percent": {"450 nm": 67, "550 nm": 73, "633 nm": 77, "650 nm": 77}, "permittivity_at_633_nm": {"ε1": -16, "ε2": 11}, "interband_ε2": {"0.5 eV": 61, "0.75 eV": 50, "1 eV": 33, "1.25 eV": 27, "1.5 eV": 23, "2 eV": 10, "3 eV": 4.5, "5 eV": 3.4}, "plasmonic_quality_−ε1/ε2_at_633_nm": 1.4, "colour_CIELAB": {"L*": 89, "a*": 1, "b*": 5, "C*": 5}, "sunlight_absorbed_by_an_opaque_piece_percent": 26, "daylight_through_a_10_nm_film_percent": 38, "width_of_hyperbolic_range_eV": 0.0, "absorption_of_a_small_sphere_in_water_um2_per_um3": {"400 to 700 nm": 29, "700 to 1350 nm": 3.9}, "mean_interband_ε2_from_800_to_2500_nm": 36}, "structure": {"cell": {"a": 6.647, "c": 5.757}, "sites": [["Sr", "2c", "1/3", "2/3", 0.25], ["Ag", "6h", 0.8077, 0.6154, 0.25], ["Zn", "2a", 0, 0, 0]], "relaxed_in": "r²SCAN", "starting_structure": "a calculated one from the Alexandria database"}, "ground_state": {"method": "r²SCAN", "program": "dft", "energy_above_hull_meV_per_atom": 84, "magnetic_order": "none"}, "notes_on_the_results": {"notes": ["The free electrons' plasma energy is 4.94 eV (5.0 across c and 4.9 along c). The mean ε₁ first rises through zero at 4.67 eV, but with an ε₂ of 3.2 that is too damped to count as a plasmon. With such a loss a zero counts only if its width is under a fifth of its energy, and this one's width is more than that energy. The lowest zero that is sharp, or has little loss, is the plasmon at 7.68 eV. By axis, the lowest plasmons are: 7.74 eV (a zero at 4.95 eV is too damped) across c and 7.53 eV (a zero at 4.34 eV is too damped) along c.", "Up to 8 eV, the mean ε₂ of the transitions between bands has a local peak of 3.9 at 5.3 eV. It is already over 1 at 0.3 eV, the lowest energy that is looked at, so no onset is given. A clear window, in which it stays under 1 just above the plasmon, is looked for only where the plasmon lies under 5 eV.", "At 633 nm, depending on the polarisation, it reflects 75% across c and 80% along c, a contrast of 5 points.", "Between 0.5 and 5 eV, a small sphere of it in water absorbs with its most prominent peak at 3.58 eV, where its cross-section for each volume is 155 μm² per μm³ and ε is −3.4 + 2.1i for the polarisation that absorbs most. The sphere's plasmon needs ε₁ near −3.5 and a small ε₂.", "From 4.35 eV to 4.95 eV, ε₁ is negative for one polarisation and positive for another, and that is the widest of several such stretches. But to count as hyperbolic it has to be larger in size than ε₂ in both, and no such range is 0.05 eV wide. Within that stretch it comes nearest at 4.56 eV, where ε is −0.35 + 3.3i across c and 0.49 + 3.0i along c."]}, "run_times": {"this_property": ["r²SCAN single point with independent-particle optics (10 atoms, 392 k-points, 154 bands, k·p interpolation between the k-points): 2.3 min on 4 vCPUs (Intel Xeon)."]}}